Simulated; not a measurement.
{"formula": "Ta4AlC3", "space_group": "P6_3/mmc", "property": "relaxed structure and ground state", "method": {"name": "optB88-vdW", "program": "VASP 6.6.1", "in_general": "The crystal is relaxed with density functional theory in VASP, a plane-wave PAW code, using optB88-vdW, a nonlocal van der Waals functional, with spin. DFT starts from a learned potential's guess (PET-MAD or PET-OMat) where that lies near the starting structure, and from the starting structure too where the guess goes far. A few collinear magnetic orders are tried wherever a moment survives, and the relaxation keeps the starting symmetry unless such an order lowers it. All this is at 0 K, for perfectly ordered crystals, without zero-point energy, spin–orbit coupling or a Hubbard U. VASP gives the energies, forces and stresses, and our own optimiser moves the atoms and the cell, with the stress corrected for the finite cutoff.", "caveats": ["Two forms have this group. This is α, of the Ti₄AlN₃ type, and β is calculated apart."]}, "values": {"volume_Å3_per_atom": 12.92, "density_g_per_cm3": 12.64, "formation_energy_eV_per_atom": -0.621, "band_gap_eV": 0.0, "magnetic_order": "none"}, "structure": {"cell": {"a": 3.14, "c": 24.205}, "sites": [["Ta", "4e", 0, 0, 0.1577], ["Ta", "4f", "1/3", "2/3", 0.0553], ["Al", "2c", "1/3", "2/3", 0.25], ["C", "2a", 0, 0, 0], ["C", "4f", "1/3", "2/3", 0.6082]], "relaxed_in": "optB88-vdW", "starting_structure": "a measured one from the Crystallography Open Database", "before_relaxation": {"space_group": "P6_3/mmc", "cell": {"a": 3.112, "c": 24.111}, "sites": [["Ta", "4e", 0, 0, 0.158], ["Ta", "4f", "1/3", "2/3", 0.0548], ["Al", "2c", "1/3", "2/3", 0.25], ["C", "2a", 0, 0, 0], ["C", "4f", "1/3", "2/3", 0.6079]]}}, "measured": ["Measured at an unlisted temperature: a = 3.112 Å and c = 24.111 Å (Etzkorn et al., Inorganic Chemistry, 2007; COD 4307746). The relaxed volume is 2.2% larger. In the measured cell, the relaxed fractional coordinates put every atom within 0.02 Å of its measured place."], "notes_on_the_results": {"notes": ["Relaxed Ta₄AlC₃: space group P6_3/mmc, 16 atoms in the primitive cell, 12.92 Å³ per atom, 12.64 g/cm³", "Neighbours: Ta1 has 3 C at 2.17 Å, 3 Al at 2.88 Å and 9 Ta (3 at 3.07 and 6 at 3.14 Å). Ta2 has 6 C (3 at 2.22 and 3 at 2.25 Å) and 12 Ta (3 at 3.07, 6 at 3.14 and 3 at 3.23 Å) [TaC₆ octahedron]. Al has 6 Ta at 2.88 Å and 6 Al at 3.14 Å [anticuboctahedron]. C1 has 6 Ta at 2.25 Å. C2 has 6 Ta (3 at 2.17 and 3 at 2.22 Å).", "Formation energy: −0.621 eV per atom, from bcc Ta (space group Im-3m), fcc Al (space group Fm-3m) and graphite (space group P6_3/mmc).", "Magnetism: no moments. No lower state came from starting with parallel spins.", "Band gap (optB88-vdW): none, so it is a metal. The density of states at the Fermi level, averaged over about 0.1 eV, is 0.35 per eV per atom."]}, "run_times": {"this_calculation": ["VASP, optB88-vdW single point, 4 runs (16 atoms): from 34 s (36 k-points, spin-polarised, light settings) to 3.4 min (200 k-points, light settings) on 32 vCPUs, summing to 6.2 min.", "The learned potential PET-OMat, finite-difference Hessian to precondition DFT's relaxation, 2 runs (16 atoms): 10 s each on 4 vCPUs.", "VASP, optB88-vdW relaxation, 2 runs (16 atoms): 4.5 min (200 k-points, 4 steps) and 5.5 min (338 k-points, 3 steps) on 32 vCPUs.", "VASP, optB88-vdW single point with band energies (16 atoms, 294 k-points, bands at 90 k-points): 3.1 min on 32 vCPUs (AMD EPYC).", "Together these used 10 vCPU-hours."]}}